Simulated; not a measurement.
{"formula": "Sr2PdCu4Ge3", "space_group": "P-4m2", "property": "orbital make-up of the electronic states", "method": {"name": "r²SCAN, with Löwdin's projections of the states", "program": "our DFT code", "known_error": "In our tests on 61 crystals, our DFT code and VASP agreed within 0.05 eV on a centre and 1 point on a share nine times in ten, but another choice of orbitals often changes a share by 10 to 60% of itself, and typically moves a centre by 0.1 eV, or by 0.3 for an early metal's d and 0.7 for a metal's p."}, "notes": ["Our DFT code projects the states on free atoms' orbitals, made orthogonal by Löwdin's method, and our own script averages over energy, so counts and shares are approximate.", "A shell's centre is the mean energy of the middle 80% of its filled states, over all its element's atoms, and its marks are the means around their 10% and 90% points. Its count includes its share of the bonds, so a formally empty shell has one too.", "Energies are from the Fermi level, and states are counted down to −12 eV, or −17 for Ge 4s and Ge 4p. A shell may have gaps between its marks, so its centre is a mean and needn't be a level. Weight in a distant band can pull a mark far out, and the centre too.", "Densities of states are of both spins, and are converged to about 5%, except beside narrow peaks and in dips. Those at the Fermi level are averaged over about 0.1 eV, so beside a steep edge they take in its tail.", "The rest of the states lies in shells that aren't named, such as most elements' outer s, or in no orbital, as between the atoms. Most metals' empty p shells aren't projected on, so their neighbours' counts and shares take in part of that weight.", "The empty d shell of Sr is projected on for the shares, and not for the counts.", "The d shell of Sr is wide enough to take in part of the neighbours' states, so its weight at the Fermi level can be too high."], "structure": {"cell": {"a": 4.241, "c": 10.185}, "sites": [["Sr", "2g", 0, 0.5, 0.2504], ["Pd", "1a", 0, 0, 0], ["Cu", "1c", 0.5, 0.5, 0.5], ["Cu", "1d", 0, 0, 0.5], ["Cu", "2g", 0, 0.5, 0.866], ["Ge", "1b", 0.5, 0.5, 0], ["Ge", "2g", 0, 0.5, 0.6242]], "relaxed_in": "r²SCAN", "starting_structure": "a calculated one from the Alexandria database"}, "values": {"filled_shells": {"Pd 4d": {"electrons_per_atom": 9.5, "centre_eV": -2.76, "lower_mark_eV": -4.2, "upper_mark_eV": -1.2}, "Cu 3d": {"electrons_per_atom": 9.7, "centre_eV": -3.12, "lower_mark_eV": -4.0, "upper_mark_eV": -1.9}, "Ge 4s": {"electrons_per_atom": 1.6, "centre_eV": -8.52, "lower_mark_eV": -9.8, "upper_mark_eV": -2.7}, "Ge 4p": {"electrons_per_atom": 3.5, "centre_eV": -2.68, "lower_mark_eV": -4.9, "upper_mark_eV": -0.4}}, "states_at_the_fermi_level_per_eV_per_atom": 0.39, "mean_states_per_eV_per_atom_in_ranges_from_the_fermi_level": {"−1.5 to 0 eV": 0.57, "−0.3 to 0 eV": 0.46, "0 to 0.3 eV": 0.36, "0 to 1.5 eV": 0.32}, "shares_at_the_fermi_level_percent": {"Ge 4p": 47, "Sr 4d": 18, "Cu 3d": 15, "Pd 4d": 7, "Ge 4s": 2, "the rest": 11}, "states_at_the_fermi_level_per_eV_per_atom_of_its_element": {"Sr 4d": 0.35, "Pd 4d": 0.29, "Cu 3d": 0.15, "Ge 4s": 0.028, "Ge 4p": 0.62}}, "ground_state": {"method": "r²SCAN", "program": "our DFT code", "energy_above_hull_meV_per_atom": 88, "magnetic_order": "none"}, "notes_on_the_results": {"notes": ["Within 1.5 eV of the Fermi level the density of states, per eV and atom and averaged over about 0.1 eV, is highest (0.92) at the lower end of that range. Within 1.5 eV of the Fermi level it is lowest (0.25) at +1.00 eV."]}, "run_times": {"this_property": ["Our DFT code, r²SCAN single point with density of states, 2 runs (10 atoms, 324 k-points, 1,792-point k-mesh for the density of states): 33 to 39 s each on 16 vCPUs (AMD EPYC).", "Of these, the runs added for the analysis of the shells (methods run: r²SCAN) used 10 vCPU-minutes.", "Of these, the runs added for the analysis of the Fermi level (methods run: r²SCAN) used 8.8 vCPU-minutes.", "A calculation may also rest on runs that weren't added for it."]}}